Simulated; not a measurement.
{"formula": "Hf2Ti3TaN6", "space_group": "C2/m", "property": "electric field gradients and quadrupole couplings", "method": {"name": "r²SCAN", "program": "dft", "known_error": "In our tests on 74 crystals, 83 quadrupole couplings of various elements lay typically 10% from the measured ones, and within 25% four times in five, though small ones can be far off."}, "notes": ["The gradients are for atoms at rest. Vzz is the tensor's principal value of largest size. A coupling is the size of eQVzz/h, for the isotope's tabulated quadrupole moment Q (Stone, IAEA, INDC(NDS)-0833, 2021). A site's number counts its element's sites in the structure's order.", "Spin–orbit coupling is left out, which can move the gradients at and beside Hf and Ta. In our tests it moved some heavy elements' by next to nothing, and Bi's in Bi₂Se₃ by over half."], "caution": "Some of these results are doubtful; see the notes after them.", "structure": {"cell": {"a": 5.361, "b": 9.292, "c": 5.327, "beta": 109.51}, "sites": [["Hf", "4g", 0, 0.1659, 0], ["Ti", "2c", 0, 0, 0.5], ["Ti", "4h", 0, 0.3376, 0.5], ["Ta", "2b", 0, 0.5, 0], ["N", "4i", 0.2537, 0, 0.2597], ["N", "8j", 0.2485, 0.1666, 0.7419]], "relaxed_in": "r²SCAN", "starting_structure": "a calculated one from the Alexandria database"}, "values": {"sites": {"Hf": {"Vzz_1e21_V_per_m2": -1.15, "asymmetry": 0.23, "isotope": "177Hf", "quadrupole_coupling_size_MHz": 93.9, "highest_NQR_line_MHz": 20.0}, "Ti1": {"Vzz_1e21_V_per_m2": -0.21, "asymmetry": 0.31, "isotope": "49Ti", "quadrupole_coupling_size_MHz": 1.23, "highest_NQR_line_MHz": 0.262}, "Ti2": {"Vzz_1e21_V_per_m2": -0.34, "asymmetry": 0.03, "isotope": "49Ti", "quadrupole_coupling_size_MHz": 2.06, "highest_NQR_line_MHz": 0.441}, "Ta": {"Vzz_1e21_V_per_m2": 0.57, "asymmetry": 0.8, "isotope": "181Ta", "quadrupole_coupling_size_MHz": 43.7, "highest_NQR_line_MHz": 8.73}, "N1": {"Vzz_1e21_V_per_m2": 0.98, "asymmetry": 0.11, "Vzz_axis": "along its bonds to Ta and Ti", "isotope": "14N", "quadrupole_coupling_size_MHz": 0.483, "highest_NQR_line_MHz": 0.375}, "N2": {"Vzz_1e21_V_per_m2": 0.92, "asymmetry": 0.27, "Vzz_axis": "along its bonds to Ta and Ti", "isotope": "14N", "quadrupole_coupling_size_MHz": 0.453, "highest_NQR_line_MHz": 0.371}}}, "ground_state": {"method": "r²SCAN", "program": "dft", "energy_above_hull_meV_per_atom": 80, "magnetic_order": "none"}, "notes_on_the_results": {"notes": ["By Löwdin's projections, N1's p orbital along the axis of Vzz holds 1.41 electrons, and the two across it 1.44 each on average; N2's p orbital along the axis of Vzz holds 1.41 electrons, and the two across it 1.44 each on average. These counts move charge from anions to cations, so they compare only between sites with like neighbours, and to about 0.03 electron. In our tests an imbalance of under 0.2 electron followed the gradient poorly.", "At Hf, Ti1, Ti2 and Ta, a coarser mesh of k-points may change the gradient by up to a quarter, or by 0.04 × 10²¹ V/m² where it is small.", "Where the asymmetry is near 1, Vzz's sign and axis say little."]}, "run_times": {"this_property": ["r²SCAN single point with electric field gradients, 2 runs (12 atoms): 19 s (810 k-points) and 31 s (12×12×12 k-mesh) on 16 vCPUs (AMD EPYC).", "r²SCAN single point (12 atoms, 810 k-points): 23 s on 16 vCPUs (AMD EPYC).", "Together these used 19 vCPU-minutes."]}}